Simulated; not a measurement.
{"series": "Scattering at the faces of Rh (fcc), with a thin quenched layer of Ru", "what_changes": "the face", "about": "These values are gathered from the members' own records, and the series may have further members that aren't given here. A pair of members is compared in the methods that have both. The methods disagree on it if two put it in opposite orders, each by more than any stated margin, and it's otherwise too close to tell if one is within that margin. Signs are counted likewise. A percentage is null where the mean size is within the margin. Agreement between methods doesn't show that they're right.", "quantities": [{"quantity": "drift_lost", "methods_and_checks": ["Plane-wave PAW DFT in the DFT code gave the probabilities with which the face reflects each Bloch state at the Fermi level of a half-infinite crystal into each other one. Boltzmann's equation then gave what that costs a current along the face, with the crystal's own band velocities and one mean free path for all states. Nothing is fitted. Structures were relaxed in r²SCAN (with rVV10 under a sheet), in cells about 1 nm wide, but for steps and ordered layers. A learned potential first relaxed any defects and roughness, and annealed or melted any cover that was laid at random, which may have ordered. All methods share those structures. Faces and their endings were chosen by their geometry, and not by their energies. drift_lost is 0 for a face that keeps every electron's velocity along it, and 1 for a diffuse one, and it passes 1 where electrons are turned back. One minus it is the specularity that gives a thick film the same resistivity under Fuchs' boundary condition on this crystal's own Fermi surface. That isn't the one that the free-electron formula would fit, nor the share that keeps its wavevector. The added resistivity times the thickness is for one such face on a film that is much thicker than the mean free path, and doesn't depend on that path. Both are means over the current's directions in the face, unless one is named. A point defect's cross-section is the rise in drift_lost over the flat bare face's, times the area for each defect. The atoms are frozen. Left out are roughness on scales beyond the cell, any conduction by surface states or by a covering layer itself, collisions while an electron lingers at the face, and a thin film's own quantised bands. This method missed its lab check. The main method differed from 14 measured rises in resistivity of thin single-crystal films, of 6 elemental metals, by a factor of 1.8 on average (all too low), with a guessed roughness or cover and the other face diffuse. In the one magnet it was over fourfold too low. It differed from 12 measured effects of covering or roughening a face by a factor of 2.0 on average, and on differences between one metal's covers did hardly better than predicting none. Nearly all of those measurements are from one laboratory. No compound has a firm check. Earlier calculations of scattering at faces missed too. For adsorbates in eight small cells, a cutoff of 570 eV, a thicker slab and a denser self-consistent mesh each moved drift_lost by at most 1.5%, four times the summed k-points by at most 3% (but one bare face's by 7%), and a deeper and finer relaxation by at most 6%. Cells 1.5 times as wide moved it by at most 3% for four rough faces and by +13% for an oxidised one, and raised four lone adsorbates' cross-sections by 0 to 23%. A smearing of 0.2 eV can itself change a face's reflections. Quantum wave packets, in tight-binding models fitted to DFT, were run on wide unrelaxed films 4 to 10 nm thick, with a lifetime of 15 fs. Their rise over the bulk's resistivity was the following multiple of this model's for the same finite film: 1.07 to 1.4 for rough Cu(111) and Cu(100), 1.4 to 1.6 for rough Rh(111), 1.6 to 2.4 for rough Mo(100), 0.8 to 0.9 for flat Cu(111), 1.2 to 1.3 for flat Rh(111), and 1.6 to 1.9 for flat Mo(100). On flat Cu(100) they gave a rise of 2 to 4%, where this model gives under 0.5%."], "members": [{"member": "Rh(111)", "note": "So thin a metal can crystallise as it cools, and its scattering then hangs on how its count of atoms fits the cell. Here each sample formed planes, of 16+16 atoms. Its two samples' drift_lost differs by 0.13.", "r²SCAN": 0.57, "PBEsol": 0.574, "LAK": 0.582}, {"member": "Rh(100)", "note": "So thin a metal can crystallise as it cools, and its scattering then hangs on how its count of atoms fits the cell. Here each sample formed planes, of 16+16 atoms. Its two samples' drift_lost differs by 0.20.", "r²SCAN": 0.471, "PBEsol": 0.456, "LAK": 0.486}], "agreement": {"margin": 0.02, "all methods": {"on_each_member's_sign": {"agree": 2, "disagree": 0}, "on_each_pair's_order": {"agree": 1, "disagree": 0}}, "PBEsol against r²SCAN": {"on_each_member's_sign": {"agree": 2, "disagree": 0}, "on_each_pair's_order": {"agree": 1, "disagree": 0}, "mean_difference": -0.0055, "mean_absolute_difference_as_percent_of_the_mean_size": 1.8, "mean_absolute_difference_in_changes_between_members_as_percent_of_their_mean_size": 19.2}, "LAK against r²SCAN": {"on_each_member's_sign": {"agree": 2, "disagree": 0}, "on_each_pair's_order": {"agree": 1, "disagree": 0}, "mean_difference": 0.0135, "mean_absolute_difference_as_percent_of_the_mean_size": 2.6, "mean_absolute_difference_in_changes_between_members_as_percent_of_their_mean_size": 3.0}}}, {"quantity": "one face's added resistivity times the film's thickness, in µΩ cm nm", "methods_and_checks": ["Plane-wave PAW DFT in the DFT code gave the probabilities with which the face reflects each Bloch state at the Fermi level of a half-infinite crystal into each other one. Boltzmann's equation then gave what that costs a current along the face, with the crystal's own band velocities and one mean free path for all states. Nothing is fitted. Structures were relaxed in r²SCAN (with rVV10 under a sheet), in cells about 1 nm wide, but for steps and ordered layers. A learned potential first relaxed any defects and roughness, and annealed or melted any cover that was laid at random, which may have ordered. All methods share those structures. Faces and their endings were chosen by their geometry, and not by their energies. drift_lost is 0 for a face that keeps every electron's velocity along it, and 1 for a diffuse one, and it passes 1 where electrons are turned back. One minus it is the specularity that gives a thick film the same resistivity under Fuchs' boundary condition on this crystal's own Fermi surface. That isn't the one that the free-electron formula would fit, nor the share that keeps its wavevector. The added resistivity times the thickness is for one such face on a film that is much thicker than the mean free path, and doesn't depend on that path. Both are means over the current's directions in the face, unless one is named. A point defect's cross-section is the rise in drift_lost over the flat bare face's, times the area for each defect. The atoms are frozen. Left out are roughness on scales beyond the cell, any conduction by surface states or by a covering layer itself, collisions while an electron lingers at the face, and a thin film's own quantised bands. This method missed its lab check. The main method differed from 14 measured rises in resistivity of thin single-crystal films, of 6 elemental metals, by a factor of 1.8 on average (all too low), with a guessed roughness or cover and the other face diffuse. In the one magnet it was over fourfold too low. It differed from 12 measured effects of covering or roughening a face by a factor of 2.0 on average, and on differences between one metal's covers did hardly better than predicting none. Nearly all of those measurements are from one laboratory. No compound has a firm check. Earlier calculations of scattering at faces missed too. For adsorbates in eight small cells, a cutoff of 570 eV, a thicker slab and a denser self-consistent mesh each moved drift_lost by at most 1.5%, four times the summed k-points by at most 3% (but one bare face's by 7%), and a deeper and finer relaxation by at most 6%. Cells 1.5 times as wide moved it by at most 3% for four rough faces and by +13% for an oxidised one, and raised four lone adsorbates' cross-sections by 0 to 23%. A smearing of 0.2 eV can itself change a face's reflections. Quantum wave packets, in tight-binding models fitted to DFT, were run on wide unrelaxed films 4 to 10 nm thick, with a lifetime of 15 fs. Their rise over the bulk's resistivity was the following multiple of this model's for the same finite film: 1.07 to 1.4 for rough Cu(111) and Cu(100), 1.4 to 1.6 for rough Rh(111), 1.6 to 2.4 for rough Mo(100), 0.8 to 0.9 for flat Cu(111), 1.2 to 1.3 for flat Rh(111), and 1.6 to 1.9 for flat Mo(100). On flat Cu(100) they gave a rise of 2 to 4%, where this model gives under 0.5%."], "members": [{"member": "Rh(111)", "note": "So thin a metal can crystallise as it cools, and its scattering then hangs on how its count of atoms fits the cell. Here each sample formed planes, of 16+16 atoms. Its two samples' drift_lost differs by 0.13.", "r²SCAN": 2.96, "PBEsol": 3.0, "LAK": 3.01}, {"member": "Rh(100)", "note": "So thin a metal can crystallise as it cools, and its scattering then hangs on how its count of atoms fits the cell. Here each sample formed planes, of 16+16 atoms. Its two samples' drift_lost differs by 0.20.", "r²SCAN": 3.13, "PBEsol": 3.06, "LAK": 3.2}], "agreement": {"margin": 0.3, "all methods": {"on_each_member's_sign": {"agree": 2, "disagree": 0}, "on_each_pair's_order": {"agree": 0, "disagree": 0, "too_close_to_tell": 1}}, "PBEsol against r²SCAN": {"on_each_member's_sign": {"agree": 2, "disagree": 0}, "on_each_pair's_order": {"agree": 0, "disagree": 0, "too_close_to_tell": 1}, "mean_difference": -0.015, "mean_absolute_difference_as_percent_of_the_mean_size": 1.8, "mean_absolute_difference_in_changes_between_members_as_percent_of_their_mean_size": null}, "LAK against r²SCAN": {"on_each_member's_sign": {"agree": 2, "disagree": 0}, "on_each_pair's_order": {"agree": 0, "disagree": 0, "too_close_to_tell": 1}, "mean_difference": 0.06, "mean_absolute_difference_as_percent_of_the_mean_size": 2.0, "mean_absolute_difference_in_changes_between_members_as_percent_of_their_mean_size": null}}}]}